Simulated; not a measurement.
{"formula": "CaZrP2", "space_group": "R-3m", "property": "Bader charges", "method": {"name": "r²SCAN, with Bader's analysis of the density", "program": "our DFT code", "known_error": "In our tests on over 100 crystals, our DFT code's and VASP's mean charges of an element differed by 0.01 e in the median, and by about 0.3 e at most, in perchlorates, where our DFT code's match a calculation with all the electrons."}, "notes": ["A Bader charge is not an oxidation state: in a salt it's usually smaller, and in an alloy it also counts how the atoms share the space.", "Our own script averages the atoms' charges, and gives any maximum of the density on a bond between two like atoms of a non-metal or metalloid to those atoms.", "Electrons between the atoms, as in an electride, count as an atom's unless the density has a maximum there."], "values": {"mean_charges_e": {"Ca": 1.42, "Zr": 1.93, "P": -1.67}, "mean_basin_volumes_Å3": {"Ca": 13.2, "Zr": 13.6, "P": 29.2}}, "structure": {"cell": {"a": 3.859, "c": 19.819}, "sites": [["Ca", "3a", 0, 0, 0], ["Zr", "3b", 0, 0, 0.5], ["P", "6c", 0, 0, 0.2415]], "relaxed_in": "r²SCAN", "starting_structure": "a calculated one, made by putting other elements into a structure from the Materials Project or the Crystallography Open Database and relaxing it with the learned potential PET-OMat"}, "ground_state": {"method": "r²SCAN", "program": "our DFT code", "energy_above_hull_meV_per_atom": 0, "magnetic_order": "none"}, "run_times": {"this_property": ["Our DFT code, r²SCAN single point with Bader charges (4 atoms, 2,916 k-points): 21 s on 4 vCPUs (AMD EPYC)."]}}